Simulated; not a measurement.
{"formula": "K2PtNp3O12", "space_group": "R-3m", "property": "Mössbauer parameters", "of": {"nucleus": "237Np"}, "method": {"name": "r²SCAN", "program": "dft", "known_error": "In our tests its isomer shifts missed 6 measured ones by 6 mm/s on average, of a range of 92."}, "notes": ["The parameters are for atoms at rest. They are calculated with harder PAW data than usual. Velocities are for the γ ray of 59.54 keV. They are calculated without the U, on the structure and in the magnetic order that r²SCAN+U gave. The coupling is eQVzz, for the ground level's tabulated quadrupole moment Q of +3886 mb (Stone, IAEA, INDC(NDS)-0833, 2021).", "The isomer shift is against NpAl₂, from the density at the nucleus by a straight line that is fitted to the measured shifts of 6 sites. So few sites, of which only one is in a metal, make the known error itself unsure. The one of Np(VI) was missed by 16 mm/s when it was left out of the fit. We haven't compared this nucleus's calculated couplings with measured ones.", "Spin–orbit coupling is left out, which can move the gradients at and beside Pt and Np. In our tests it moved some heavy elements' by next to nothing, and Bi's in Bi₂Se₃ by over half.", "The gradients are those of the magnetic state, whose order, uneven filling of the orbitals or slight distortion can give a site a gradient or an asymmetry that the structure's symmetry forbids.", "The line was fitted to shifts from −57 to +35 mm/s, so one outside that range may be further off.", "The remaining notes are on the crystal's structure and ground state.", "The ground state's moments on neptunium are the spins alone, without the orbital moments that spin–orbit coupling brings. The real moments on neptunium, and their order, may be quite different, or they may vanish.", "With spin–orbit coupling a gap in r²SCAN+U is usually too narrow, so it needn't be nearer the real one than the gap without.", "r²SCAN+U can choose the wrong magnetic order, or give one to a crystal that really has none."], "caution": "The crystal's structure or ground state is in some doubt; see the notes after the results.", "values": {"sites": {"Np": {"isomer_shift_mm_per_s": -61, "quadrupole_coupling_mm_per_s": null}}}, "structure": {"cell": {"a": 7.805, "c": 17.734}, "sites": [["K", "6c", 0, 0, 0.3498], ["Pt", "3a", 0, 0, 0], ["Np", "9d", 0.5, 0, 0.5], ["O", "18h", 0.1239, 0.8761, 0.9406], ["O", "18h", 0.1257, 0.8743, 0.1957]], "relaxed_in": "r²SCAN+U (U = 1 eV on Np)", "starting_structure": "a calculated one from the Alexandria database"}, "ground_state": {"method": "r²SCAN+U", "program": "dft", "energy_above_hull_meV_per_atom": 75, "magnetic_order": "ferrimagnetic", "kind_of_order_is_decided_in_this_method": false}, "notes_on_the_results": {"notes": ["At Np the calculation gives a quadrupole coupling eQVzz of −21.21 mm/s, from Vzz = −10.8 at right angles to c and η = 0.80 to 0.81, with Vzz in 10²¹ V/m².", "No quadrupole coupling is given as a value, since the f shell may be partly filled, and this calculation can't be relied on for which of its orbitals are filled.", "No hyperfine field is given, since at Np it usually comes mostly from the 5f electrons' orbital moment, which needs spin–orbit coupling.", "The remaining notes are on the crystal's structure and ground state.", "The magnetic order is undecided, since the lowest states are too close to rank with confidence.", "The gap depends on the order: in r²SCAN+U and on the same k-points, another state, with opposed spins and no net moment, has a gap that is 0.08 eV wider.", "The electrons with a U may settle in several states, and this is the lowest that a search found in this cell."]}, "run_times": {"this_property": ["r²SCAN single point (18 atoms, 3×3×3 k-mesh, spin-polarised): 95 s on 4 vCPUs (Intel Xeon).", "r²SCAN single point (18 atoms, 5×5×5 k-mesh, spin-polarised): 66 s on 16 vCPUs (Intel Xeon).", "r²SCAN single point with electric field gradients (18 atoms, 5×5×5 k-mesh, spin-polarised, 800 eV cutoff): 2.8 min on 16 vCPUs (Intel Xeon).", "Together these used 69 vCPU-minutes."]}}